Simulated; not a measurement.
{"formula": "Rb4OCl", "space_group": "C2/c", "property": "Bader charges", "method": {"name": "r²SCAN+rVV10, with Bader's analysis of the density", "program": "our DFT code", "known_error": "In our tests on over 100 crystals, our DFT code's and VASP's mean charges of an element differed by 0.01 e in the median, and by about 0.3 e at most, in perchlorates, where our DFT code's match a calculation with all the electrons."}, "notes": ["Sites are numbered by element in the order of the structure's list, and are given only where an element's atoms differ by 0.05 e or more.", "A Bader charge is not an oxidation state: in a salt it's usually smaller, and in an alloy it also counts how the atoms share the space.", "Our own script averages the atoms' charges, and gives any maximum of the density on a bond between two like atoms of a non-metal or metalloid to those atoms.", "Electrons between the atoms, as in an electride, count as an atom's unless the density has a maximum there."], "structure": {"cell": {"a": 9.04, "b": 17.229, "c": 7.884, "beta": 122.69}, "sites": [["Rb", "8f", 0.1884, 0.0517, 0.1712], ["Rb", "8f", 0.2207, 0.1691, 0.7708], ["O", "4e", 0, 0.9424, 0.25], ["Cl", "4e", 0, 0.6777, 0.25]], "relaxed_in": "r²SCAN+rVV10", "starting_structure": "a calculated one from the Alexandria database"}, "values": {"mean_charges_e": {"Rb": 0.63, "O": -1.51, "Cl": -0.92}, "charges_of_unlike_sites_e": {"Rb1": 0.68, "Rb2": 0.57}, "mean_basin_volumes_Å3": {"Rb": 45.9, "O": 23.6, "Cl": 44.1}, "electrons_outside_the_atoms_per_formula_unit": 0.08}, "ground_state": {"method": "r²SCAN+rVV10", "program": "our DFT code", "energy_above_hull_meV_per_atom": 58, "magnetic_order": "none"}, "notes_on_the_results": {"notes": ["The density has maxima away from the nuclei, whose 0.08 electrons per formula unit belong to no atom.", "The basins leave out 3% of the cell, where the density is under 0.001 electrons per bohr³ or belongs to no atom."]}, "run_times": {"this_property": ["Our DFT code, r²SCAN+rVV10 single point with Bader charges (12 atoms, 162 k-points): 15 s on 16 vCPUs (AMD EPYC)."]}}